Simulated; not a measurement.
{"formula": "BaAuIn", "space_group": "P-6m2", "property": "electric field gradients and quadrupole couplings", "method": {"name": "r²SCAN", "program": "dft", "known_error": "These runs use's own PAW data, which differ from the ground state's."}, "notes": ["The gradients are for atoms at rest. Vzz is the tensor's principal value of largest size. A coupling is the size of eQVzz/h, for the isotope's tabulated quadrupole moment Q (Stone, IAEA, INDC(NDS)-0833, 2021).", "Spin–orbit coupling is left out, which can move the gradients at and beside Au and In. In our tests it moved some heavy elements' by next to nothing, and Bi's in Bi₂Se₃ by over half."], "caution": "Some of these results are doubtful; see the notes after them.", "values": {"sites": {"Ba": {"Vzz_1e21_V_per_m2": -4.91, "asymmetry": 0.0, "isotope": "137Ba", "quadrupole_coupling_size_MHz": 28.0, "highest_NQR_line_MHz": 14.0}, "Au": {"Vzz_1e21_V_per_m2": 36.4, "asymmetry": 0.0, "Vzz_axis": "along c", "isotope": "197Au", "quadrupole_coupling_size_MHz": 482, "highest_NQR_line_MHz": 241}, "In": {"Vzz_1e21_V_per_m2": 14.1, "asymmetry": 0.0, "isotope": "115In", "quadrupole_coupling_size_MHz": 263, "highest_NQR_line_MHz": 43.9}}}, "structure": {"cell": {"a": 4.894, "c": 4.517}, "sites": [["Ba", "1a", 0, 0, 0], ["Au", "1d", "1/3", "2/3", 0.5], ["In", "1f", "2/3", "1/3", 0.5]], "relaxed_in": "r²SCAN", "starting_structure": "a calculated one from the Alexandria database"}, "ground_state": {"method": "r²SCAN", "program": "dft", "energy_above_hull_meV_per_atom": 42, "magnetic_order": "none"}, "notes_on_the_results": {"notes": ["By Löwdin's projections in the DFT code, Au's d orbitals hold 9.68 electrons, and dxy + dx²−y² − (dxz + dyz)/2 − dz² is −0.06, with z along the axis of Vzz. These counts move charge from anions to cations, so they compare only between sites with like neighbours, and to about 0.03 electron. A positive imbalance makes Vzz more positive, but uneven p orbitals, which aren't counted, often outweigh it.", "The gradient at Au is less sure than the known error says. Those of linear gold(I) were 11 to 38% too small, and those of square-planar gold(III) up to 1.9 mm/s off, most of all where the measured one is near zero.", "At Ba and In, a coarser mesh of k-points may change the gradient by up to a quarter, or by 0.04 × 10²¹ V/m² where it is small.", "The remaining notes are on the crystal's structure and ground state.", "Another structure of this formula, one built by analogy with a form of SrAuIn, in space group Pnma, lies 22 meV per atom below the crystal."]}, "run_times": {"this_property": ["r²SCAN single point with electric field gradients (3 atoms, 13,225 k-points): 2.1 min on 4 vCPUs (Intel Xeon).", "r²SCAN single point with electric field gradients on a coarser k-mesh as a check (3 atoms, 5,202 k-points): 28 s on 4 vCPUs (Intel Xeon).", "r²SCAN single point (3 atoms, 2,940 k-points): 25 s on 4 vCPUs (Intel Xeon).", "Together these used 12 vCPU-minutes."]}}